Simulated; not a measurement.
{"material": "amorphous SiO₂/largely crystalline HfO₂ with an oxide layer of 75% Na and 25% Sn", "family": "dipole layers between amorphous silica and largely crystalline hafnia", "design": {"dopant": "Sn", "codopant": "Na", "share": 75}, "added_cations_1e14_per_cm2": {"Na": 5.44, "Sn": 1.81}, "method": "Learned potentials made this structure. NEP89 quenched the two films, and PET-MAD relaxed them, and then, with every mass set to 25 u, melted the middle of the stack at 5000 K, held it at 3200 K for 4.5 ps, cooled it to 1400 K in 9 ps and then to 100 K, and relaxed it. r²SCAN at 500 eV (PAW, Γ point, dipole correction) then relaxed it for up to 12 steps, towards 0.12 eV/Å. Atoms tagged 0 stayed where the potentials put them, and those tagged 2 moved as one body. The undoped stacks' and crystalline oxides' values were calculated beforehand in the DFT code, with the same PAW files. A threshold shift is the vacuum step of a blank, which is the same stack with a layer of HfO₂, less this stack's.", "check_against_measurements": "This method missed its check: for six elements, differences between mean shifts were 0.32 V off, where 0.25 was allowed and predicting no change gives 0.44. That supports a large change's direction, and not its size. The other quantities are unchecked. No measured shift was compared for Na. No measured shift was compared for Sn.", "limits": "There is no silicon channel, gate metal or fixed charge, and the layer was put at the interface by hand. The potentials have no explicit long-range electrostatics. PET-MAD's energies favour large dipoles more than r²SCAN's do, so it probably exaggerates differences between layers. The slab's free faces can set its gap. The melt's height is fixed by an assumed volume for each oxide, which the added thickness mostly repeats.", "note": "This is one small glass. Its step scatters from glass to glass by 0.6 to 1.2 V, depending on the layer, so only the mean of many is a prediction. A state's shares are as the DFT code divides it among the atoms, and another division would give other shares.", "zero_of_the_shifts": "The blank only adds HfO₂ to HfO₂, which should shift nothing, yet its vacuum step lies 0.26 ± 0.05 V from that of the stack with no layer, for an unknown cause. So the zero of these shifts is unsure by about that much, and those from the blank were mostly more negative than the measured ones.", "threshold_shift_of_all_cells_V": {"mean": -1.238, "standard_error": 0.077, "cells": 121, "mean_from_the_stack_with_no_layer": -0.966}, "r2SCAN": {"vacuum_step_hafnia_less_silica_eV": -1.093, "slab_gap_eV": 3.353, "highest_filled_state_shares": {"O": 0.94, "Si": 0.05, "Hf": 0.0, "Sn": 0.0, "Na": 0.01}, "lowest_empty_state_shares": {"O": 0.59, "Si": 0.06, "Hf": 0.03, "Sn": 0.29, "Na": 0.04}, "threshold_shift_V": -0.698, "largest_force_left_eV_per_angstrom": 0.075, "dopants": {"Na": {"effective_coordination_number": 3.94, "oxygen_bond_angstrom": 2.306, "share_of_its_oxygens_on_Si": 0.43, "share_of_its_oxygens_on_Hf": 0.76}, "Sn": {"effective_coordination_number": 4.28, "oxygen_bond_angstrom": 1.987, "share_of_its_oxygens_on_Si": 0.75, "share_of_its_oxygens_on_Hf": 0.25}}, "Si_O_Si_bridges": 42, "oxygens_on_one_Si": 12, "O_O_bonds": 0}, "structure_from_the_learned_potentials": {"cell_angstrom": [10.5, 10.5, 29.0], "elements": "O O Si O Si O Si O O O O Si O Si O O Si O O O O O O Si O O O O Si O O O Si Si Si O O Si O O Si O Si O O Si Si O O Si O Si Si O Si Si O O O O O O O O O O O Si O O Si Si Hf O O Hf O Hf Hf O O O O O O Hf O Hf O O O O O Hf Hf O Hf Hf O O Hf Hf O O Hf Hf Hf O O Hf O Hf O O O O O O Hf Hf O O O Hf O Hf O O O O O O O O O O O O Hf O O O Hf Hf O Sn Na Sn Na Na O O Na O Na Na O O O", "tags": "111000110001001010101111110011110111101001001100010100001011100110110101222222112212222211212222122111211211212111222212121211211121111121121121111111111111111", "positions_angstrom": [[7.039, 3.04, 10.935], [3.325, 5.687, 10.205], [7.518, 6.532, 11.333], [10.055, 2.446, 9.269], [4.059, 4.326, 6.319], [10.076, 6.903, 8.11], [2.406, 6.655, 11.118], [7.897, 1.455, 12.787], [9.13, 8.247, 6.232], [6.52, 6.773, 8.074], [8.006, 0.011, 6.164], [4.411, 8.883, 10.577], [5.602, 4.932, 6.253], [1.937, 6.441, 6.011], [1.386, 7.401, 10.067], [5.473, 0.71, 6.901], [2.137, 8.392, 16.155], [7.048, 4.171, 8.306], [6.002, 9.204, 14.04], [9.766, 10.467, 8.017], [8.946, 0.418, 10.562], [5.322, 7.91, 9.78], [3.299, 9.603, 9.684], [2.895, 0.663, 9.648], [4.83, 3.634, 9.784], [6.547, 7.524, 12.282], [3.003, 5.303, 5.473], [2.064, 6.485, 7.636], [8.9, 0.316, 12.201], [8.034, 4.839, 16.196], [2.051, 3.467, 9.645], [1.879, 6.028, 12.44], [3.913, 1.186, 6.745], [7.302, 8.373, 13.499], [6.392, 4.084, 9.845], [5.351, 9.983, 11.318], [8.598, 5.88, 12.217], [9.46, 9.825, 6.527], [6.788, 3.76, 13.646], [7.665, 1.368, 8.358], [1.809, 9.397, 6.268], [7.96, 7.648, 10.168], [6.841, 5.403, 7.25], [6.835, 9.361, 8.277], [8.431, 9.376, 12.858], [0.901, 2.47, 10.193], [6.793, 7.977, 9.132], [0.389, 10.054, 5.743], [3.007, 0.001, 6.036], [4.528, 0.7, 12.055], [3.948, 2.685, 6.027], [3.414, 4.311, 9.372], [1.074, 7.456, 8.471], [0.328, 6.162, 5.706], [9.141, 1.09, 9.033], [9.542, 6.713, 6.584], [1.276, 9.769, 15.726], [3.537, 4.511, 7.799], [3.704, 1.397, 10.855], [5.373, 1.858, 12.772], [6.495, 5.521, 10.564], [3.166, 1.264, 8.191], [1.465, 8.93, 7.831], [0.7, 2.85, 11.746], [3.565, 7.902, 11.65], [2.218, 7.992, 5.506], [10.346, 0.655, 12.876], [6.824, 2.622, 12.498], [8.254, 5.712, 6.47], [1.361, 0.912, 10.032], [6.946, 0.243, 7.407], [0.522, 2.122, 13.241], [9.843, 8.85, 23.09], [2.839, 2.353, 21.521], [8.088, 4.757, 23.517], [8.091, 0.943, 22.001], [9.837, 2.355, 21.518], [4.59, 0.943, 22.005], [4.576, 5.221, 17.981], [9.362, 1.406, 17.721], [2.839, 7.601, 21.505], [1.091, 9.995, 23.522], [8.018, 9.023, 19.768], [8.094, 9.999, 23.522], [9.841, 5.074, 21.702], [6.341, 8.852, 23.094], [6.339, 10.328, 21.712], [1.092, 6.189, 21.985], [6.377, 6.284, 17.955], [4.797, 3.664, 19.206], [4.587, 9.999, 23.527], [1.126, 8.893, 19.493], [9.846, 7.601, 21.502], [2.841, 3.606, 23.103], [6.34, 3.61, 23.098], [8.088, 2.313, 23.474], [2.91, 2.459, 19.312], [9.839, 3.608, 23.1], [9.842, 10.328, 21.706], [8.107, 6.494, 19.86], [4.577, 10.424, 17.883], [8.258, 5.32, 18.114], [4.592, 2.311, 23.478], [2.502, 4.048, 18.112], [6.302, 7.81, 19.377], [1.091, 0.942, 22.0], [9.698, 2.503, 19.298], [3.056, 6.495, 17.873], [1.091, 7.553, 23.46], [9.815, 8.014, 19.37], [1.091, 4.751, 23.518], [1.157, 5.607, 17.913], [5.253, 4.566, 16.192], [6.302, 1.268, 17.775], [6.341, 5.075, 21.696], [8.094, 7.559, 23.456], [6.336, 2.354, 21.518], [2.842, 5.072, 21.704], [2.873, 7.893, 19.391], [8.091, 6.192, 21.983], [2.949, 1.15, 17.92], [4.592, 4.756, 23.518], [1.152, 6.323, 19.763], [2.84, 8.85, 23.092], [1.032, 1.726, 19.773], [7.997, 10.362, 18.232], [1.086, 2.308, 23.475], [4.626, 6.448, 19.861], [7.85, 3.674, 19.2], [8.053, 1.178, 19.898], [6.343, 7.604, 21.504], [9.778, 6.616, 17.866], [6.368, 9.185, 17.769], [4.54, 9.014, 19.497], [10.191, 4.116, 18.154], [7.694, 7.262, 14.619], [4.594, 7.558, 23.456], [4.376, 0.441, 15.867], [6.304, 2.382, 19.451], [2.841, 10.326, 21.709], [3.024, 8.93, 17.432], [4.616, 1.167, 19.853], [4.591, 6.19, 21.983], [6.635, 5.366, 14.858], [4.89, 6.174, 14.068], [4.515, 7.999, 13.544], [9.561, 7.848, 15.866], [2.771, 0.242, 14.792], [0.898, 0.082, 17.895], [10.408, 5.007, 12.803], [3.618, 10.276, 13.038], [1.237, 7.073, 16.289], [9.422, 2.992, 16.05], [3.109, 8.439, 14.831], [3.126, 4.715, 13.775], [5.68, 2.252, 15.61], [2.005, 1.843, 13.927], [9.498, 9.213, 17.718], [10.248, 3.155, 14.121]]}, "structure_after_r2SCAN": {"cell_angstrom": [10.5, 10.5, 29.0], "elements": "O O Si O Si O Si O O O O Si O Si O O Si O O O O O O Si O O O O Si O O O Si Si Si O O Si O O Si O Si O O Si Si O O Si O Si Si O Si Si O O O O O O O O O O O Si O O Si Si Hf O O Hf O Hf Hf O O O O O O Hf O Hf O O O O O Hf Hf O Hf Hf O O Hf Hf O O Hf Hf Hf O O Hf O Hf O O O O O O Hf Hf O O O Hf O Hf O O O O O O O O O O O O Hf O O O Hf Hf O Sn Na Sn Na Na O O Na O Na Na O O O", "tags": "111000110001001010101111110011110111101001001100010100001011100110110101222222112212222211212222122111211211212111222212121211211121111121121121111111111111111", "positions_angstrom": [[7.04, 3.076, 10.925], [3.302, 5.724, 10.212], [7.547, 6.599, 11.327], [10.055, 2.446, 9.269], [4.059, 4.326, 6.319], [10.076, 6.903, 8.11], [2.405, 6.708, 11.13], [7.939, 1.592, 12.812], [9.13, 8.247, 6.232], [6.52, 6.773, 8.074], [8.006, 0.011, 6.164], [4.405, 8.906, 10.539], [5.602, 4.932, 6.253], [1.937, 6.441, 6.011], [1.372, 7.417, 10.066], [5.473, 0.71, 6.901], [1.954, 8.687, 16.078], [7.048, 4.171, 8.306], [5.98, 9.373, 13.953], [9.766, 10.467, 8.017], [8.937, 0.46, 10.574], [5.317, 7.916, 9.77], [3.303, 9.635, 9.649], [2.897, 0.693, 9.653], [4.836, 3.702, 9.802], [6.591, 7.636, 12.212], [3.003, 5.303, 5.473], [2.064, 6.485, 7.636], [8.915, 0.43, 12.217], [7.784, 5.013, 16.149], [2.058, 3.492, 9.62], [1.881, 6.126, 12.472], [3.913, 1.186, 6.745], [7.26, 8.5, 13.441], [6.402, 4.129, 9.849], [5.338, 9.998, 11.298], [8.605, 5.958, 12.245], [9.46, 9.825, 6.527], [6.687, 3.882, 13.601], [7.665, 1.368, 8.358], [1.809, 9.397, 6.268], [7.999, 7.664, 10.124], [6.841, 5.403, 7.25], [6.835, 9.361, 8.277], [8.442, 9.5, 12.89], [0.898, 2.52, 10.176], [6.793, 7.977, 9.132], [0.389, 10.054, 5.743], [3.007, 0.001, 6.036], [4.549, 0.739, 12.023], [3.948, 2.685, 6.027], [3.415, 4.352, 9.378], [1.074, 7.456, 8.471], [0.328, 6.162, 5.706], [9.141, 1.09, 9.033], [9.542, 6.713, 6.584], [1.13, 10.04, 15.518], [3.537, 4.511, 7.799], [3.748, 1.439, 10.818], [5.399, 1.878, 12.748], [6.537, 5.563, 10.568], [3.166, 1.264, 8.191], [1.465, 8.93, 7.831], [0.62, 2.991, 11.685], [3.538, 7.97, 11.62], [2.218, 7.992, 5.506], [10.368, 0.796, 12.863], [6.814, 2.703, 12.496], [8.254, 5.712, 6.47], [1.381, 0.961, 10.089], [6.946, 0.243, 7.407], [0.516, 2.286, 13.183], [9.59, 9.266, 22.954], [2.587, 2.769, 21.385], [7.836, 5.173, 23.381], [7.839, 1.358, 21.866], [9.585, 2.771, 21.382], [4.338, 1.358, 21.869], [4.329, 5.594, 17.827], [9.121, 1.78, 17.597], [2.587, 8.016, 21.369], [0.839, 10.41, 23.386], [7.779, 9.415, 19.638], [7.842, 10.415, 23.387], [9.589, 5.489, 21.566], [6.089, 9.267, 22.958], [6.087, 10.743, 21.577], [0.84, 6.604, 21.849], [6.142, 6.636, 17.811], [4.56, 4.045, 19.049], [4.335, 10.414, 23.392], [0.875, 9.274, 19.365], [9.594, 8.017, 21.366], [2.589, 4.022, 22.967], [6.088, 4.025, 22.962], [7.836, 2.729, 23.338], [2.671, 2.839, 19.146], [9.587, 4.023, 22.964], [9.59, 10.743, 21.57], [7.853, 6.886, 19.727], [4.362, 10.801, 17.81], [8.025, 5.676, 18.008], [4.34, 2.727, 23.342], [2.266, 4.442, 17.972], [6.064, 8.176, 19.238], [0.839, 1.358, 21.864], [9.456, 2.871, 19.172], [2.823, 6.891, 17.716], [0.838, 7.968, 23.325], [9.57, 8.398, 19.231], [0.839, 5.167, 23.382], [0.907, 5.982, 17.791], [5.004, 4.87, 16.049], [6.076, 1.642, 17.666], [6.089, 5.49, 21.561], [7.841, 7.974, 23.32], [6.084, 2.769, 21.382], [2.59, 5.487, 21.568], [2.628, 8.275, 19.265], [7.839, 6.607, 21.847], [2.752, 1.581, 17.706], [4.34, 5.171, 23.383], [0.917, 6.716, 19.627], [2.588, 9.265, 22.957], [0.802, 2.102, 19.625], [7.758, 10.733, 18.103], [0.834, 2.724, 23.339], [4.378, 6.831, 19.714], [7.618, 4.059, 19.124], [7.808, 1.56, 19.766], [6.09, 8.02, 21.368], [9.522, 6.986, 17.732], [6.127, 9.545, 17.646], [4.306, 9.396, 19.391], [9.958, 4.496, 18.075], [7.599, 7.413, 14.597], [4.342, 7.974, 23.32], [4.285, 0.707, 15.762], [6.07, 2.78, 19.325], [2.588, 10.742, 21.573], [2.742, 9.342, 17.368], [4.363, 1.556, 19.709], [4.339, 6.606, 21.847], [6.502, 5.567, 14.742], [4.817, 6.435, 13.947], [4.405, 8.272, 13.535], [9.413, 8.265, 15.732], [2.692, 0.485, 14.714], [0.682, 0.455, 17.713], [10.432, 5.125, 12.771], [3.591, 10.344, 13.011], [0.986, 7.414, 16.175], [9.202, 3.272, 15.917], [3.058, 8.617, 14.885], [3.086, 4.926, 13.96], [5.544, 2.557, 15.562], [2.056, 2.061, 13.748], [9.264, 9.592, 17.576], [10.285, 3.307, 14.113]]}, "run_times": ["melt and quench of 2 cells with the learned potential PET-MAD, 64 runs (159 atoms): 3,221 to 5,228 s each on 4 vCPUs (AMD EPYC, Intel Xeon).", "r²SCAN relaxation, 124 runs (159 atoms): 97 to 925 s each on 16 vCPUs (AMD EPYC, Intel Xeon).", "HSE06 single point, 4 runs (159 atoms): 355 to 766 s each on 16 vCPUs (AMD EPYC, Intel Xeon)."]}